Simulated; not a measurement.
{"formula": "CrMo2Te2Se4", "space_group": "Pc", "property": "altermagnetism and spin splitting", "method": {"name": "r²SCAN+rVV10", "program": "dft", "known_error": "Its classing of a given order agreed with a second analysis for all 137 antiferromagnets in our tests, so it is as sure as the calculated order and structure."}, "notes": ["These values belong to the calculated collinear order, which may well not be the real one, and another order would have others.", "The values leave out spin–orbit coupling.", "The remaining notes are on the crystal's structure and ground state.", "r²SCAN+rVV10 can give a metal moments that are too large, or that the real one lacks, and can choose the wrong order."], "caution": "The crystal's structure or ground state is in some doubt; see the notes after the results.", "values": {"is_altermagnet": false, "largest_spin_moment_within_a_sphere_μB": 2.83}, "structure": {"cell": {"a": 20.439, "b": 3.38, "c": 5.821, "beta": 95.53}, "sites": [["Cr", "2a", 0, 0.2429, 0], ["Mo", "2a", 0.3399, 0.2501, 0.4462], ["Mo", "2a", 0.6587, 0.25, 0.2197], ["Te", "2a", 0.0908, 0.2503, 0.3654], ["Te", "2a", 0.9093, 0.2501, 0.3039], ["Se", "2a", 0.2594, 0.25, 0.0853], ["Se", "2a", 0.4203, 0.25, 0.1397], ["Se", "2a", 0.5783, 0.25, 0.5262], ["Se", "2a", 0.7391, 0.2499, 0.5806]], "relaxed_in": "r²SCAN+rVV10", "starting_structure": "a calculated one from the Alexandria database"}, "ground_state": {"method": "r²SCAN+rVV10", "program": "dft", "energy_above_hull_meV_per_atom": 78, "magnetic_order": "antiferromagnetic"}, "notes_on_the_results": {"notes": ["In the calculated order, spins are opposed in all of the Cr–Cr pairs at 3.34 Å and in half at 3.38 Å. The real crystal's pattern can be another.", "It isn't an altermagnet, since a translation takes one spin's atoms to the other's, which makes the two spins' bands the same at every k-point. None of the orders that were searched is one.", "The remaining notes are on the crystal's structure and ground state.", "The crystal's structure is within 0.1 Å of space group R3m.", "The crystal's relaxation began in space group P3m1 with 9 atoms in the primitive cell, and didn't keep that symmetry.", "The ground state's bands, in r²SCAN+rVV10, touch or overlap only slightly, and that functional can close a real gap."]}}